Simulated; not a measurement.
{"formula": "Cs3Pu(PO4)2", "space_group": "C2/m", "property": "orbital make-up of the electronic states", "method": {"name": "r²SCAN+U (U = 1 eV on Pu), with Löwdin's projections of the states", "program": "dft", "known_error": "We haven't tested it with a U on an f shell, and without a U another choice of orbitals often changes a share by 10 to 60% of itself, and typically moves a centre by 0.1 eV, or by 0.3 for an early metal's d and 0.7 for a metal's p."}, "notes": ["The DFT code projects the states on free atoms' orbitals, made orthogonal by Löwdin's method, and our own script averages over energy, so counts and shares are approximate.", "A shell's centre is the mean energy of the middle 80% of its filled states, over all its element's atoms, and its marks are the means around their 10% and 90% points. Its count includes its share of the bonds, so a formally empty shell has one too.", "What a shell has below the lowest energy that is counted, as in the 2s bands of N, O and F, is left out, so its count can be short.", "Energies are from the valence-band top, and states are counted down to −12 eV, or −17 for Cs 5p. A shell may have gaps between its marks, so its centre is a mean and needn't be a level. Weight in a distant band can pull a mark far out, and the centre too.", "The U lowers the filled states of the shell that it acts on and raises the empty ones, so these figures depend on its size.", "In reality the 5f states of Pu are much changed by spin–orbit coupling and by correlation, which are left out, so their figures are only a rough guide.", "The shares of the highest filled and the lowest empty state are means over any states that are degenerate with them. Those within 0.3 eV can differ, since a flatter band nearby can outweigh that state.", "The rest of the states lies in shells that aren't named, such as most elements' outer s, or in no orbital, as between the atoms. Most metals' empty p shells aren't projected on, so their neighbours' counts and shares take in part of that weight.", "The empty d shell of Cs isn't projected on, so the other atoms' shares take in part of that weight.", "The d shell of Pu is wide enough to take in part of the neighbours' states, so its weight in the filled states can be too high.", "These states are calculated without spin–orbit coupling, which would split Cs 5p.", "The remaining notes are on the crystal's structure and ground state.", "With spin–orbit coupling a gap in r²SCAN+U is usually too narrow, so it needn't be nearer the real one than the gap without.", "r²SCAN+U can choose the wrong magnetic order, or give one to a crystal that really has none."], "caution": "The crystal's structure or ground state is in some doubt; see the notes after the results.", "values": {"filled_shells": {"Cs 5p": {"electrons_per_atom": 5.9, "centre_eV": -8.74, "lower_mark_eV": -9.5, "upper_mark_eV": -7.4}, "Pu 6d": {"electrons_per_atom": 1.3, "centre_eV": -5.74, "lower_mark_eV": -9.3, "upper_mark_eV": -2.9}, "Pu 5f": {"electrons_per_atom": 5.2, "centre_eV": -0.49, "lower_mark_eV": -2.5, "upper_mark_eV": 0.0}, "P 3p": {"electrons_per_atom": 1.1, "centre_eV": -6.6, "lower_mark_eV": -8.2, "upper_mark_eV": -4.6}, "O 2p": {"electrons_per_atom": 5.0, "centre_eV": -4.28, "lower_mark_eV": -7.7, "upper_mark_eV": -2.3}}, "shares_within_0.3_eV_of_the_valence_band_top_percent": {"Pu 5f": 94, "O 2p": 5, "the rest": 1}, "shares_within_0.3_eV_of_the_conduction_band_bottom_percent": {"Pu 5f": 92, "O 2p": 4, "the rest": 3}, "shares_of_the_highest_filled_state_percent": {"Pu 5f": 96, "O 2p": 4, "the rest": 1}, "shares_of_the_lowest_empty_state_percent": {"Pu 5f": 93, "O 2p": 3, "P 3p": 1, "the rest": 4}, "other_spins_edge_below_the_valence_band_top_eV": 2.08, "other_spins_edge_above_the_conduction_band_bottom_eV": 1.38, "top_and_bottom_have_opposite_spins": false}, "structure": {"cell": {"a": 10.277, "b": 5.88, "c": 8.566, "beta": 90.35}, "sites": [["Cs", "2a", 0, 0, 0], ["Cs", "4i", 0.3272, 0, 0.2347], ["Pu", "2c", 0, 0, 0.5], ["P", "4i", 0.3378, 0, 0.7162], ["O", "4i", 0.2001, 0, 0.6402], ["O", "4i", 0.3266, 0, 0.8933], ["O", "8j", 0.0869, 0.2847, 0.3379]], "relaxed_in": "r²SCAN+U (U = 1 eV on Pu)", "starting_structure": "a calculated one from the Alexandria database"}, "ground_state": {"method": "r²SCAN+U", "program": "dft", "energy_above_hull_meV_per_atom": 0, "magnetic_order": "ferromagnetic", "kind_of_order_is_decided_in_this_method": false}, "notes_on_the_results": {"notes": ["The highest energy at which Cs 5p holds most of the states is −7.97 eV, and the next band begins 0.50 eV above that.", "The remaining notes are on the crystal's structure and ground state.", "The crystal's relaxation began in space group P-3m1 with 14 atoms in the primitive cell, and didn't keep that symmetry.", "The ground state's moments on plutonium are the spins alone, without the orbital moments that spin–orbit coupling brings. The real moments on plutonium, and their order, may be quite different, or they may vanish.", "The magnetic order is undecided, since the lowest states are too close to rank with confidence.", "The electrons with a U may settle in several states, and this is the lowest that a search found in this cell. An order of f orbitals can distort a crystal far more here than it really does."]}, "run_times": {"this_property": ["r²SCAN+U single point with density of states (14 atoms, 75 k-points, 847-point k-mesh for the density of states, spin-polarised): 93 s on 16 vCPUs (Intel Xeon)."]}}